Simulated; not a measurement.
{"formula": "Y2GaSe", "space_group": "Cmcm", "property": "optical response and colour of a metal", "method": {"name": "r²SCAN", "program": "dft", "known_error": "In our tests on 21 metals, its reflectance near 633 nm missed the measured one by 4 percentage points in the median, but by 19 to 28 in copper, TiN and AuAl₂, and in an earlier test by 38 in VN."}, "notes": ["The spectrum is that of independent particles, without local fields or spin–orbit coupling. The free electrons' damping isn't calculated, but taken as 0.1 eV. The transitions between bands are smeared by 0.1 eV, and their lifetimes, which would smooth peaks and dips, are left out.", "A reflectance is a flat surface's at normal incidence, and the colour is that of its mirror reflection in daylight. They and ε are means over polarisations. The film is free-standing and has that mean ε, and the sunlight is AM1.5G. The sphere is far smaller than the wavelength, and a value for a range is a mean over photon energy.", "The lowest plasmon is taken as the first energy at which ε₁ rises through zero with an ε₂ under 2, or under 5 if that zero is sharp. The strongest peak of energy loss can lie far higher. Over 8 eV ε₁ often grazes zero, so the plasmon can be many eV wide, and another zero could have counted. Its energy hasn't been tested against measurement."], "structure": {"cell": {"a": 4.238, "b": 22.294, "c": 4.04}, "sites": [["Y", "4c", 0, 0.0654, 0.25], ["Y", "4c", 0, 0.3224, 0.25], ["Ga", "4c", 0, 0.461, 0.25], ["Se", "4c", 0, 0.1926, 0.25]], "relaxed_in": "r²SCAN", "starting_structure": "a calculated one from the Alexandria database"}, "values": {"unscreened_plasma_energy_of_free_electrons_eV": 3.09, "least_unscreened_plasma_energy_over_polarisations_eV": 2.38, "polarisation_of_plasmon_and_onset": "along c", "lowest_plasmon_eV": 15.59, "interband_onset_eV": null, "reflectance_percent": {"450 nm": 33, "550 nm": 39, "633 nm": 42, "650 nm": 43}, "permittivity_at_633_nm": {"ε1": 0.47, "ε2": 10}, "interband_ε2": {"0.5 eV": 29, "0.75 eV": 30, "1 eV": 30, "1.25 eV": 18, "1.5 eV": 12, "2 eV": 10, "3 eV": 6.1, "5 eV": 8.4}, "colour_CIELAB": {"L*": 69, "a*": -1, "b*": 7, "C*": 7}, "sunlight_absorbed_by_an_opaque_piece_percent": 52, "daylight_through_a_10_nm_film_percent": 42, "width_of_hyperbolic_range_eV": 0.0, "absorption_of_a_small_sphere_in_water_um2_per_um3": {"400 to 700 nm": 24, "700 to 1350 nm": 9.2}, "mean_interband_ε2_from_800_to_2500_nm": 24}, "ground_state": {"method": "r²SCAN", "program": "dft", "energy_above_hull_meV_per_atom": 0, "magnetic_order": "none"}, "notes_on_the_results": {"notes": ["The free electrons' plasma energy is 3.09 eV (2.4 along a, 2.8 along b and 3.9 along c). The plasmon is given for light polarised along c, where the crystal conducts best. That polarisation's ε₁ first rises through zero at 0.75 eV, but with an ε₂ of 23 that is too damped to count as a plasmon. The lowest zero that is sharp, or has little loss, is the plasmon at 15.59 eV.", "Up to 8 eV, the mean ε₂ of the transitions between bands has a local peak of 8.4 at 5.0 eV. For light polarised along c, the ε₂ of the transitions between bands is already over 1 at 0.3 eV, the lowest energy that is looked at, so no onset is given. A clear window, in which it stays under 1 just above the plasmon, is looked for only where the plasmon lies under 5 eV.", "At 633 nm, by axis, ε is 3.0 + 9.8i along a, −0.67 + 12i along b and −0.89 + 8.8i along c. Depending on the polarisation, it reflects 37% along a, 47% along b and 42% along c, a contrast of 10 points.", "Between 0.5 and 5 eV, a small sphere of it in water absorbs with its most prominent peak at 2.76 eV, where its cross-section for each volume is 32 μm² per μm³ and ε is 0.91 + 5.6i for the polarisation that absorbs most. By 5 eV that cross-section has risen further, to 42. The sphere's plasmon needs ε₁ near −3.5 and a small ε₂.", "From 5.42 eV to 6.24 eV, ε₁ is negative for one polarisation and positive for another, and that is the widest of several such stretches. But to count as hyperbolic it has to be larger in size than ε₂ in both, and no such range is 0.05 eV wide. Within that stretch it comes nearest at 5.82 eV, where ε is 0.88 + 9.8i along a, −1.1 + 6.5i along b and 1.3 + 8.2i along c."]}, "run_times": {"this_property": ["r²SCAN single point with independent-particle optics (8 atoms, 360 k-points, 74 empty bands, k·p interpolation between the k-points): 26 min on 4 vCPUs (AMD EPYC)."]}}